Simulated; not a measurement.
{"formula": "Ba6Er2Ga4O15", "space_group": "P2/c", "property": "band gap", "method": {"name": "HSE06, without phonons or spin–orbit coupling", "program": "our DFT code", "known_error": "In our tests on crystals other than halides to which it gave 4 to 6 eV, HSE06 missed 14 measured band gaps by 0.4 eV on average, nearly always too narrow, and 28 edges of absorption by as much, either way."}, "notes": ["Real 4f levels can lie within the gap, and absorb light below it.", "The remaining notes are on the crystal's structure and ground state.", "Er is calculated as trivalent, with its 4f electrons held in the core, so their moment and levels are left out. Its PAW file is pslibrary's, regenerated with an added f projector that was set by agreement with VASP."], "structure": {"cell": {"a": 7.919, "b": 5.956, "c": 18.426, "beta": 91.33}, "sites": [["Ba", "2e", 0, 0.2226, 0.25], ["Ba", "2f", 0.5, 0.1747, 0.25], ["Ba", "4g", 0.0258, 0.25, 0.5898], ["Ba", "4g", 0.4997, 0.254, 0.9212], ["Er", "4g", 0.2468, 0.2485, 0.4104], ["Ga", "4g", 0.23, 0.2716, 0.767], ["Ga", "4g", 0.2452, 0.2459, 0.0579], ["O", "2e", 0, 0.6951, 0.25], ["O", "4g", 0.046, 0.2661, 0.1083], ["O", "4g", 0.2323, 0.0125, 0.5014], ["O", "4g", 0.2329, 0.4856, 0.992], ["O", "4g", 0.2467, 0.045, 0.8365], ["O", "4g", 0.2781, 0.461, 0.3117], ["O", "4g", 0.3118, 0.1659, 0.683], ["O", "4g", 0.4687, 0.2538, 0.0899]], "relaxed_in": "r²SCAN", "starting_structure": "a calculated one from the Materials Project"}, "values": {"band_gap_eV": 5.24, "gap_type": "direct", "valence_top_at": "Γ", "conduction_bottom_at": "Γ", "least_direct_gap_eV": 5.24}, "ground_state": {"method": "r²SCAN", "program": "our DFT code", "energy_above_hull_meV_per_atom": 0, "band_gap_eV": 4.25, "magnetic_order_without_4f_moments": "none"}, "run_times": {"this_property": ["Our DFT code, HSE06 single point with band energies (54 atoms, 8 k-points, bands at 4 k-points): 8.7 min on 32 vCPUs (AMD EPYC)."]}}